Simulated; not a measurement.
{"material": "amorphous SiO₂/largely crystalline HfO₂ with an oxide layer of 75% Pa and 25% Ga", "family": "dipole layers between amorphous silica and largely crystalline hafnia", "design": {"dopant": "Pa", "codopant": "Ga", "share": 25}, "added_cations_1e14_per_cm2": {"Ga": 1.81, "Pa": 5.44}, "method": "Learned potentials made this structure. NEP89 quenched the two films, and PET-MAD relaxed them, and then, with every mass set to 25 u, melted the middle of the stack at 5000 K, held it at 3200 K for 4.5 ps, cooled it to 1400 K in 9 ps and then to 100 K, and relaxed it. r²SCAN at 500 eV (PAW, Γ point, dipole correction) then relaxed it for up to 12 steps, towards 0.12 eV/Å. Atoms tagged 0 stayed where the potentials put them, and those tagged 2 moved as one body. The undoped stacks' and crystalline oxides' values were calculated beforehand in the DFT code, with the same PAW files. A threshold shift is the vacuum step of a blank, which is the same stack with a layer of HfO₂, less this stack's.", "check_against_measurements": "This method missed its check: for six elements, differences between mean shifts were 0.32 V off, where 0.25 was allowed and predicting no change gives 0.44. That supports a large change's direction, and not its size. The other quantities are unchecked. No measured shift was compared for Ga. No measured shift was compared for Pa.", "limits": "There is no silicon channel, gate metal or fixed charge, and the layer was put at the interface by hand. The potentials have no explicit long-range electrostatics. PET-MAD's energies favour large dipoles more than r²SCAN's do, so it probably exaggerates differences between layers. The slab's free faces can set its gap. The melt's height is fixed by an assumed volume for each oxide, which the added thickness mostly repeats.", "note": "This is one small glass. Its step scatters from glass to glass by 0.6 to 1.2 V, depending on the layer, so only the mean of many is a prediction. A state's shares are as the DFT code divides it among the atoms, and another division would give other shares.", "zero_of_the_shifts": "The blank only adds HfO₂ to HfO₂, which should shift nothing, yet its vacuum step lies 0.26 ± 0.05 V from that of the stack with no layer, for an unknown cause. So the zero of these shifts is unsure by about that much, and those from the blank were mostly more negative than the measured ones. This layer's mean shift is negative from the blank and positive from the stack with no layer, so the calculation doesn't show which way it moves a threshold.", "threshold_shift_of_all_cells_V": {"mean": -0.136, "standard_error": 0.065, "cells": 128, "mean_from_the_stack_with_no_layer": 0.129}, "r2SCAN": {"vacuum_step_hafnia_less_silica_eV": -1.941, "slab_gap_eV": 3.073, "highest_filled_state_shares": {"Si": 0.03, "O": 0.95, "Hf": 0.0, "Pa": 0.01, "Ga": 0.01}, "lowest_empty_state_shares": {"Si": 0.0, "O": 0.12, "Hf": 0.01, "Pa": 0.87, "Ga": 0.0}, "threshold_shift_V": -0.034, "largest_force_left_eV_per_angstrom": 0.064, "dopants": {"Ga": {"effective_coordination_number": 4.48, "oxygen_bond_angstrom": 1.878, "share_of_its_oxygens_on_Si": 0.44, "share_of_its_oxygens_on_Hf": 0.56}, "Pa": {"effective_coordination_number": 5.16, "oxygen_bond_angstrom": 2.162, "share_of_its_oxygens_on_Si": 0.38, "share_of_its_oxygens_on_Hf": 0.5}}, "Si_O_Si_bridges": 39, "oxygens_on_one_Si": 18, "O_O_bonds": 0}, "structure_from_the_learned_potentials": {"cell_angstrom": [10.5, 10.5, 30.0], "elements": "Si Si O O O Si O Si Si O O Si O O Si O O O O O O Si O O Si Si Si Si O O O Si O O O O Si O Si O O O O O Si O O O Si O O Si O Si O O Si O O O Si O Si O O O O O Si O Si O O O O Hf O Hf O Hf O O Hf O Hf Hf O O Hf O O O Hf O Hf O Hf O O O Hf O Hf O Hf Hf O Hf O O O O O O O O O O O O Hf O O O O Hf Hf O O Hf O O O Hf Hf Hf O Hf O O Hf O O O Pa O Pa O O O Pa Pa O O O O Pa O O Ga O Pa O O O O O O Ga O", "tags": "01101100010001111011011010111101100111011111110010010011101000001100010021211111222212222112121221111122111221211121212122121212122221222111221111111111111111111111111111", "positions_angstrom": [[5.265, 9.789, 6.449], [7.594, 5.752, 9.529], [3.887, 4.083, 13.115], [4.364, 3.748, 6.854], [8.582, 5.024, 10.603], [0.321, 2.306, 17.172], [2.082, 4.79, 7.505], [4.171, 7.804, 8.463], [0.012, 1.104, 7.176], [10.448, 10.041, 11.59], [4.382, 6.175, 8.182], [0.307, 8.926, 6.185], [2.952, 1.602, 7.659], [0.328, 4.579, 11.754], [10.375, 8.492, 11.217], [3.891, 10.339, 14.763], [7.704, 0.461, 12.017], [5.263, 8.869, 7.827], [9.591, 2.478, 10.693], [6.93, 3.575, 16.291], [6.665, 4.502, 8.975], [2.891, 7.782, 11.229], [1.814, 2.928, 9.4], [0.81, 10.486, 6.288], [9.655, 8.365, 15.124], [8.231, 9.89, 6.422], [3.355, 3.956, 14.632], [6.291, 1.185, 11.931], [7.002, 2.497, 18.977], [7.126, 7.666, 18.797], [0.596, 0.721, 8.674], [4.059, 1.213, 13.871], [2.795, 0.425, 10.057], [3.448, 6.298, 5.813], [4.139, 8.991, 5.523], [1.492, 3.441, 17.096], [3.585, 0.072, 11.417], [6.429, 2.602, 11.116], [2.056, 1.378, 8.992], [1.334, 7.831, 10.842], [9.361, 8.296, 9.968], [5.185, 0.211, 11.191], [6.884, 6.839, 10.533], [5.598, 1.471, 13.421], [9.881, 4.039, 10.515], [3.141, 1.142, 12.547], [1.498, 8.148, 5.394], [10.365, 4.466, 8.981], [9.776, 0.822, 14.83], [6.758, 9.815, 5.763], [2.825, 8.132, 7.604], [5.781, 3.484, 9.915], [8.307, 6.558, 8.274], [2.994, 7.885, 5.997], [3.944, 7.986, 10.015], [3.215, 9.123, 12.092], [4.419, 5.212, 12.09], [8.932, 0.849, 6.813], [9.714, 7.457, 12.318], [9.318, 9.075, 5.495], [3.603, 5.219, 7.074], [0.397, 2.699, 7.066], [4.455, 2.186, 7.461], [5.073, 0.924, 6.624], [4.697, 4.466, 10.671], [0.815, 1.75, 18.646], [5.297, 2.321, 8.86], [10.45, 8.149, 7.603], [1.056, 3.74, 8.174], [3.25, 6.384, 11.973], [9.045, 8.014, 8.432], [8.076, 9.159, 7.855], [2.037, 5.781, 24.547], [9.101, 7.203, 20.46], [9.033, 5.781, 24.543], [8.791, 3.668, 19.269], [3.765, 7.654, 18.87], [3.797, 6.071, 20.254], [7.527, 5.116, 18.768], [7.252, 0.855, 20.482], [9.026, 2.971, 24.603], [2.031, 0.53, 24.553], [0.284, 1.822, 24.181], [0.288, 0.569, 22.597], [7.284, 1.804, 16.942], [9.039, 9.66, 23.083], [9.038, 0.532, 24.554], [0.283, 3.295, 22.794], [3.785, 7.07, 24.179], [8.444, 5.342, 13.453], [0.116, 4.551, 19.093], [5.534, 8.22, 24.606], [7.227, 6.19, 20.457], [5.53, 0.53, 24.539], [2.05, 8.719, 19.216], [7.292, 0.563, 22.596], [2.035, 4.408, 23.075], [5.471, 7.238, 20.611], [2.518, 5.362, 18.512], [8.917, 4.731, 20.999], [3.683, 1.029, 20.617], [2.034, 7.221, 20.673], [9.03, 4.406, 23.077], [7.271, 5.817, 22.597], [0.348, 6.084, 20.452], [5.45, 8.788, 19.108], [3.786, 10.241, 19.08], [5.528, 4.41, 23.079], [2.037, 2.973, 24.603], [5.309, 1.402, 16.866], [2.035, 8.223, 24.605], [8.949, 9.974, 20.898], [2.019, 9.947, 20.914], [5.671, 9.901, 20.848], [7.289, 8.541, 22.794], [9.262, 2.674, 17.474], [5.53, 5.778, 24.557], [0.535, 7.28, 18.597], [3.773, 0.561, 22.591], [2.122, 4.674, 20.913], [5.535, 9.652, 23.076], [5.527, 2.971, 24.603], [3.008, 7.125, 15.977], [3.786, 8.537, 22.786], [1.904, 4.706, 14.633], [3.78, 1.821, 24.173], [1.973, 3.462, 19.223], [3.782, 3.285, 22.778], [5.586, 4.692, 20.975], [7.284, 7.07, 24.181], [0.288, 8.541, 22.784], [0.289, 5.818, 22.592], [7.277, 3.291, 22.784], [0.252, 0.768, 20.502], [0.288, 7.074, 24.175], [2.036, 9.659, 23.077], [3.789, 5.814, 22.595], [5.839, 5.062, 16.896], [3.774, 2.505, 19.06], [4.921, 4.943, 18.656], [7.28, 1.824, 24.175], [9.04, 8.22, 24.606], [5.495, 1.932, 20.887], [1.915, 2.024, 20.815], [7.417, 7.193, 12.624], [9.31, 8.498, 16.719], [4.646, 8.018, 15.08], [5.027, 9.18, 17.002], [9.88, 1.747, 13.529], [0.369, 7.29, 14.884], [3.576, 0.417, 16.925], [1.368, 5.857, 16.755], [4.226, 4.587, 15.82], [7.295, 10.348, 18.678], [9.083, 1.983, 20.443], [5.662, 5.923, 12.846], [8.989, 8.707, 18.768], [10.17, 5.114, 15.95], [8.259, 7.888, 14.439], [9.45, 1.067, 11.858], [5.829, 8.53, 13.554], [10.406, 5.38, 13.662], [10.126, 9.778, 14.52], [0.254, 9.845, 19.045], [8.343, 0.875, 15.598], [0.433, 1.315, 15.924], [3.378, 2.316, 14.877], [2.178, 9.568, 17.221], [5.418, 3.377, 19.631], [6.058, 6.767, 15.976]]}, "structure_after_r2SCAN": {"cell_angstrom": [10.5, 10.5, 30.0], "elements": "Si Si O O O Si O Si Si O O Si O O Si O O O O O O Si O O Si Si Si Si O O O Si O O O O Si O Si O O O O O Si O O O Si O O Si O Si O O Si O O O Si O Si O O O O O Si O Si O O O O Hf O Hf O Hf O O Hf O Hf Hf O O Hf O O O Hf O Hf O Hf O O O Hf O Hf O Hf Hf O Hf O O O O O O O O O O O O Hf O O O O Hf Hf O O Hf O O O Hf Hf Hf O Hf O O Hf O O O Pa O Pa O O O Pa Pa O O O O Pa O O Ga O Pa O O O O O O Ga O", "tags": "01101100010001111011011010111101100111011111110010010011101000001100010021211111222212222112121221111122111221211121212122121212122221222111221111111111111111111111111111", "positions_angstrom": [[5.265, 9.789, 6.449], [7.576, 5.767, 9.511], [3.847, 4.176, 13.037], [4.364, 3.748, 6.854], [8.57, 5.074, 10.605], [0.377, 2.674, 17.087], [2.082, 4.79, 7.505], [4.171, 7.804, 8.463], [0.012, 1.104, 7.176], [10.395, 10.055, 11.615], [4.382, 6.175, 8.182], [0.307, 8.926, 6.185], [2.952, 1.602, 7.659], [0.278, 4.578, 11.778], [10.403, 8.521, 11.193], [3.96, 10.632, 14.79], [7.686, 0.579, 12.065], [5.263, 8.869, 7.827], [9.553, 2.498, 10.634], [7.033, 3.875, 16.25], [6.665, 4.502, 8.975], [2.93, 7.881, 11.218], [1.813, 2.928, 9.401], [0.81, 10.486, 6.288], [9.626, 8.603, 15.058], [8.231, 9.89, 6.422], [3.369, 4.212, 14.573], [6.292, 1.324, 11.936], [7.036, 2.921, 18.911], [7.174, 8.123, 18.782], [0.596, 0.721, 8.674], [4.05, 1.468, 13.83], [2.792, 0.446, 10.074], [3.448, 6.298, 5.813], [4.139, 8.991, 5.523], [1.562, 3.804, 17.01], [3.583, 0.169, 11.441], [6.446, 2.717, 11.104], [2.056, 1.378, 8.992], [1.382, 7.932, 10.804], [9.364, 8.289, 9.975], [5.177, 0.34, 11.232], [6.859, 6.894, 10.457], [5.586, 1.712, 13.398], [9.853, 4.059, 10.503], [3.11, 1.266, 12.544], [1.498, 8.148, 5.394], [10.365, 4.466, 8.981], [9.845, 1.065, 14.804], [6.758, 9.815, 5.763], [2.825, 8.132, 7.604], [5.751, 3.51, 9.879], [8.307, 6.558, 8.274], [2.994, 7.885, 5.997], [3.973, 8.065, 10.007], [3.23, 9.212, 12.108], [4.412, 5.256, 11.979], [8.932, 0.849, 6.813], [9.828, 7.412, 12.283], [9.318, 9.075, 5.495], [3.603, 5.219, 7.074], [0.397, 2.699, 7.066], [4.455, 2.186, 7.461], [5.073, 0.924, 6.624], [4.608, 4.47, 10.573], [0.925, 2.115, 18.545], [5.297, 2.321, 8.86], [10.45, 8.149, 7.603], [1.056, 3.74, 8.174], [3.294, 6.47, 11.93], [9.045, 8.014, 8.432], [8.076, 9.159, 7.855], [2.064, 6.235, 24.445], [9.151, 7.624, 20.346], [9.06, 6.235, 24.442], [8.814, 4.1, 19.155], [3.796, 8.068, 18.796], [3.813, 6.483, 20.149], [7.539, 5.54, 18.643], [7.298, 1.299, 20.39], [9.053, 3.426, 24.501], [2.059, 0.985, 24.451], [0.311, 2.277, 24.079], [0.315, 1.023, 22.496], [7.355, 2.094, 16.914], [9.066, 10.114, 22.982], [9.065, 0.986, 24.453], [0.31, 3.75, 22.693], [3.812, 7.525, 24.077], [8.398, 5.558, 13.474], [0.147, 4.964, 18.962], [5.561, 8.675, 24.504], [7.263, 6.616, 20.353], [5.557, 0.985, 24.438], [2.08, 9.135, 19.112], [7.32, 1.018, 22.495], [2.063, 4.863, 22.974], [5.489, 7.648, 20.522], [2.521, 5.778, 18.449], [8.93, 5.157, 20.879], [3.699, 1.463, 20.529], [2.062, 7.66, 20.588], [9.057, 4.86, 22.976], [7.298, 6.271, 22.495], [0.404, 6.504, 20.331], [5.466, 9.192, 19.062], [3.817, 10.654, 19.009], [5.555, 4.865, 22.978], [2.064, 3.427, 24.502], [5.357, 1.765, 16.824], [2.062, 8.677, 24.503], [8.986, 10.41, 20.791], [2.047, 10.391, 20.806], [5.73, 10.337, 20.751], [7.316, 8.996, 22.692], [9.323, 2.994, 17.436], [5.557, 6.233, 24.456], [0.566, 7.707, 18.503], [3.8, 1.016, 22.49], [2.142, 5.106, 20.819], [5.563, 10.106, 22.974], [5.554, 3.425, 24.502], [2.979, 7.354, 15.938], [3.813, 8.992, 22.684], [1.959, 5.033, 14.578], [3.807, 2.276, 24.071], [2.005, 3.868, 19.143], [3.809, 3.739, 22.677], [5.611, 5.124, 20.867], [7.311, 7.524, 24.079], [0.315, 8.996, 22.682], [0.316, 6.272, 22.49], [7.304, 3.745, 22.683], [0.284, 1.192, 20.404], [0.315, 7.529, 24.073], [2.064, 10.113, 22.976], [3.816, 6.268, 22.493], [5.904, 5.352, 16.808], [3.791, 2.897, 18.946], [4.933, 5.307, 18.538], [7.307, 2.279, 24.073], [9.067, 8.675, 24.505], [5.517, 2.36, 20.798], [1.934, 2.47, 20.744], [7.369, 7.21, 12.559], [9.229, 8.705, 16.643], [4.676, 8.43, 15.188], [5.072, 9.587, 16.979], [9.917, 1.893, 13.449], [0.34, 7.503, 14.884], [3.577, 0.916, 16.906], [1.363, 6.194, 16.658], [4.333, 4.839, 15.682], [7.421, 10.823, 18.561], [9.136, 2.42, 20.333], [5.76, 5.836, 12.649], [9.041, 9.11, 18.685], [10.226, 5.273, 15.788], [8.293, 8.21, 14.234], [9.439, 1.122, 11.832], [5.718, 8.425, 13.468], [10.41, 5.585, 13.584], [10.237, 10.017, 14.591], [0.279, 10.259, 18.94], [8.42, 1.137, 15.588], [0.494, 1.672, 15.851], [3.353, 2.562, 14.855], [2.255, 9.98, 17.127], [5.446, 3.788, 19.546], [6.061, 7.112, 15.978]]}, "run_times": ["melt and quench of 2 cells with the learned potential PET-MAD, 64 runs (170 atoms): 2,707 to 6,638 s each on 4 vCPUs (AMD EPYC, Intel Xeon).", "r²SCAN relaxation, 128 runs (170 atoms): 291 to 1,567 s each on 16 vCPUs (AMD EPYC, Intel Xeon).", "HSE06 single point, 4 runs (170 atoms): 476 to 1,054 s each on 16 vCPUs (AMD EPYC, Intel Xeon)."]}